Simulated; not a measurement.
{"material": "amorphous Ta₈₈Hf₁₂ oxide", "family": "amorphous high-κ oxides", "design": {"base": "Ta", "second": "Hf", "second_percent": 12, "third": null, "third_percent": 0, "fourth": null, "fourth_percent": 0, "nitrogen": 0}, "nominal_atomic_percent": {"Hf": 3.49, "O": 70.93, "Ta": 25.58}, "method": "One cell of this glass, which learned potentials quenched from the melt and DFT then relaxed. One cell's values scatter about the glass's. Springs kept the hot anions from pairing. So fast a quench leaves more disorder than a real glass has, and the composition may really crystallise or unmix. VASP then calculated the cells in r²SCAN+rVV10 at one k-point, without spin. A cell counts as relaxed if no force is over 0.15 eV/Å. A learned potential proposes how the ions follow a strain or a field, and directions in which it slides are pinned. That can leave one cell's modulus a fifth too high. The moduli are Voigt's averages, an upper bound. Neighbours are counted within 1.32 times the cation's usual distance to its three nearest anions, and their means are over the cations. The mean bond length averages each kind of bond's median. The formation energy is from the elements' crystals and molecules, whose runs had their own cutoff and k-meshes, with no correction. The electrons' responses are plain r²SCAN's. The spectrum is of independent electrons on a finer mesh, with the empty bands raised by HSE06's shift. Tauc's line is fitted where α is 30,000 to 200,000 per cm, and no gap is given where it ends well below the cells' lowest transitions. The index is at 633 nm, from ε∞ in a finite field, with that spectrum's dispersion.", "check_against_measurements": {"summary": "Against measurements on dense films and bulk glasses of oxides and oxynitrides, this method's mean error, and its root-mean-square error in a change, were: density 1% low and 5% (45 cases); Young's modulus 18% low and 21% (29 cases); index 1% high and 3% (34 cases); dielectric constant κ 3% low and 37% (76 cases); Tauc gap 13% low and 23% (31 cases, and 1 with no value). Over amorphous materials of all sorts, they were 1% high and 2% for 50 bond lengths, and 1% high and 13% for 53 coordination numbers. No formation energy or thermal conductivity was compared.", "properties": {"density": {"bar": "met", "least_change_taken_as_resolved": "12%"}, "Young's modulus": {"bar": "missed, with an error in a change of 21% (23% among films), against a bar of 11% and 64% for predicting no change", "least_change_taken_as_resolved": "26%"}, "refractive index": {"bar": "missed, with an error in a change of 4.1% among films, against a bar of 3.5% and 19% for predicting no change", "least_change_taken_as_resolved": "7%"}, "dielectric constant κ": {"bar": "missed, with an error in a change of 37% (45% among films), against a bar of 15% and 90% for predicting no change", "least_change_taken_as_resolved": "57%"}, "Tauc gap": {"bar": "missed, with an error in a change of 23%, against a bar of 9% and 39% for predicting no change", "least_change_taken_as_resolved": "26%"}, "mean bond length": {"bar": "missed, with an error in a change of 2.7% among films, against a bar of 2% and 22% for predicting no change", "least_change_taken_as_resolved": "4%"}, "mean coordination number": {"bar": "missed, with an error in a change of 13% (15% among films), against a bar of 10% and 69% for predicting no change", "least_change_taken_as_resolved": "17%"}}}, "atoms_in_the_cell": {"Hf": 4, "O": 73, "Ta": 26}, "density_g_per_cm3": 7.473, "youngs_modulus_gpa": 108.265, "mean_coordination": 5.8, "mean_bond_length_angstrom": 1.979, "formation_energy_ev_per_atom": -3.102, "static_dielectric_constant": 18.343, "refractive_index": 2.08, "tauc_gap_ev": 4.625, "bulk_modulus_gpa": 92.157, "shear_modulus_gpa": 41.506, "electronic_dielectric_constant": 4.151, "hse06_gap_between_levels_at_gamma_ev": 4.676, "failures": [], "structure_from_the_learned_potential": {"cubic_cell_side_angstrom": 11.493, "positions_angstrom": {"Hf": [[6.842, 8.323, 9.683], [5.89, 10.366, 7.424], [7.285, 6.922, 6.184], [0.941, 5.087, 0.669]], "O": [[0.249, 8.455, 1.165], [9.554, 3.872, 3.932], [1.397, 6.121, 2.514], [7.114, 4.862, 6.753], [3.94, 6.914, 2.126], [9.522, 3.375, 0.006], [1.239, 3.638, 3.887], [6.513, 0.837, 7.524], [1.541, 1.698, 1.612], [1.949, 4.745, 7.101], [9.77, 1.614, 2.346], [9.569, 9.212, 7.27], [8.283, 1.646, 4.784], [6.233, 0.77, 3.37], [4.567, 4.832, 7.67], [9.013, 7.629, 1.33], [8.921, 6.653, 7.303], [0.843, 6.437, 4.892], [3.103, 0.287, 3.742], [8.203, 8.125, 4.795], [4.534, 10.276, 6.002], [2.833, 0.069, 11.365], [2.169, 8.717, 3.682], [6.17, 6.512, 9.052], [0.934, 3.513, 10.978], [3.456, 5.204, 4.604], [7.542, 2.677, 2.331], [2.714, 4.199, 1.348], [6.615, 7.606, 2.626], [4.696, 9.463, 3.241], [7.498, 10.294, 9.816], [3.677, 2.645, 10.627], [3.312, 8.941, 0.705], [8.537, 2.897, 6.838], [10.068, 0.01, 5.864], [8.254, 4.77, 9.37], [5.036, 0.419, 10.041], [1.938, 6.721, 0.101], [5.981, 7.918, 11.465], [9.243, 0.703, 8.262], [7.602, 10.64, 6.121], [10.96, 9.059, 4.907], [8.849, 10.595, 3.708], [0.771, 1.079, 4.487], [5.368, 4.516, 2.401], [6.293, 3.274, 4.667], [5.922, 3.546, 9.777], [2.796, 7.576, 6.353], [7.937, 11.406, 1.23], [9.668, 9.874, 11.385], [7.454, 1.524, 10.689], [5.28, 6.745, 5.957], [0.423, 1.997, 7.034], [10.905, 4.54, 5.833], [10.139, 6.487, 3.512], [10.648, 5.872, 11.197], [8.796, 7.756, 9.861], [10.991, 5.457, 8.515], [1.322, 1.303, 9.661], [4.924, 9.54, 9.281], [11.256, 8.141, 9.782], [10.243, 0.735, 10.621], [11.055, 4.359, 2.035], [7.775, 5.649, 4.554], [1.714, 10.276, 5.735], [8.269, 5.115, 1.888], [5.288, 2.031, 1.127], [0.237, 11.108, 7.984], [0.28, 7.808, 7.139], [6.769, 8.573, 7.546], [3.758, 2.794, 3.442], [10.71, 3.062, 8.909], [5.438, 10.268, 0.808]], "Ta": [[0.276, 4.084, 7.364], [11.055, 1.097, 8.976], [3.671, 5.898, 6.319], [9.203, 9.625, 5.352], [0.398, 0.208, 6.15], [10.228, 8.147, 11.389], [9.918, 4.528, 10.003], [5.24, 8.402, 1.645], [8.499, 11.415, 10.937], [8.18, 0.683, 2.985], [4.209, 10.374, 10.94], [3.436, 10.123, 4.436], [10.198, 7.715, 8.196], [1.946, 7.826, 1.601], [8.013, 3.75, 5.199], [5.641, 2.519, 2.977], [2.105, 1.977, 11.21], [11.336, 5.077, 3.934], [3.664, 5.069, 2.69], [8.21, 0.981, 6.734], [5.611, 2.006, 10.795], [1.988, 1.975, 3.363], [8.34, 6.693, 2.829], [9.313, 3.417, 1.883], [1.108, 8.155, 5.495], [6.31, 4.815, 8.477]]}}, "structure_relaxed_by_dft": {"cubic_cell_side_angstrom": 11.354, "positions_angstrom": {"Hf": [[6.691, 8.014, 9.618], [5.85, 10.309, 7.699], [7.158, 6.879, 6.102], [0.893, 5.193, 0.593]], "O": [[0.163, 8.369, 1.27], [9.485, 3.829, 3.902], [1.484, 6.006, 2.489], [6.936, 4.8, 6.602], [3.854, 6.891, 2.099], [9.446, 3.239, 0.005], [1.255, 3.557, 3.871], [6.391, 0.936, 7.365], [1.514, 1.61, 1.574], [1.927, 4.658, 6.996], [9.739, 1.568, 2.415], [9.426, 9.032, 7.287], [8.07, 1.629, 4.742], [6.106, 0.761, 3.126], [4.484, 4.819, 7.532], [8.814, 7.683, 1.343], [8.749, 6.468, 7.241], [0.939, 6.421, 4.829], [3.203, 0.394, 3.873], [8.264, 8.022, 4.793], [4.635, 10.186, 6.066], [3.442, 0.61, 11.261], [2.18, 8.672, 3.678], [6.002, 6.195, 9.219], [0.817, 3.674, 10.663], [3.407, 5.097, 4.492], [7.5, 2.661, 2.226], [2.583, 4.036, 1.134], [6.54, 7.503, 2.819], [4.716, 9.443, 3.212], [7.278, 10.09, 9.442], [3.559, 2.936, 10.173], [3.096, 9.091, 0.743], [8.49, 2.936, 6.783], [9.826, 0.146, 5.943], [8.096, 4.555, 9.274], [4.846, 0.13, 9.334], [1.944, 6.795, 0.13], [5.986, 7.667, 0.137], [9.018, 0.639, 8.402], [7.512, 10.474, 6.232], [11.042, 9.49, 5.194], [8.696, 10.448, 3.7], [0.754, 0.949, 4.467], [5.249, 4.573, 2.23], [6.157, 3.298, 4.459], [5.796, 2.998, 9.104], [2.826, 7.581, 6.391], [7.981, 11.32, 1.074], [9.432, 9.732, 10.999], [7.039, 1.322, 10.462], [5.19, 6.665, 5.713], [0.43, 1.887, 7.009], [10.786, 4.528, 5.779], [10.123, 6.481, 3.452], [10.428, 5.843, 11.121], [8.677, 7.49, 9.775], [10.852, 5.359, 8.447], [1.266, 1.241, 9.847], [4.794, 9.089, 9.38], [11.158, 7.994, 9.687], [10.128, 0.759, 10.583], [11.002, 4.328, 2.011], [7.71, 5.585, 4.473], [1.943, 10.138, 5.82], [8.276, 5.086, 1.831], [5.219, 2.214, 0.869], [0.26, 10.885, 7.941], [0.236, 7.629, 7.032], [6.564, 8.338, 7.521], [3.679, 2.828, 3.203], [10.53, 2.969, 8.798], [5.483, 10.085, 0.679]], "Ta": [[0.282, 3.946, 7.28], [10.97, 1.044, 8.917], [3.615, 5.824, 6.213], [9.039, 9.618, 5.436], [0.368, 11.326, 6.059], [10.058, 8.053, 11.257], [9.788, 4.431, 9.91], [5.246, 8.224, 1.752], [8.356, 11.325, 10.514], [8.073, 0.632, 2.836], [4.138, 10.191, 10.832], [3.564, 10.067, 4.538], [10.051, 7.491, 8.152], [1.907, 7.862, 1.697], [7.868, 3.697, 5.091], [5.586, 2.533, 2.715], [2.12, 2.311, 11.143], [11.272, 5.036, 3.915], [3.51, 4.931, 2.599], [8.113, 1.055, 6.712], [5.156, 1.748, 10.373], [1.96, 1.875, 3.342], [8.309, 6.626, 2.827], [9.289, 3.345, 1.886], [1.205, 8.118, 5.53], [6.251, 4.608, 8.354]]}}, "run_times": ["melt and quench on the learned potential PET-MAD-S 1.6 (with VASP's single points, to correct its pressure), 6 runs (100 to 103 atoms): 4,901 to 7,162 s each on 4 vCPUs (AMD EPYC).", "r²SCAN+rVV10 relaxation in VASP, 6 runs (100 to 103 atoms): 378 to 2,402 s each on 16 vCPUs (AMD EPYC, Intel Xeon).", "r²SCAN response to a field in VASP, 4 runs (100 to 103 atoms): 1,985 to 4,799 s each on 16 vCPUs (AMD EPYC).", "r²SCAN response to a field in VASP (again, by damped steps, as the Born charges had missed their sum rule), 2 runs (100 to 103 atoms): 3,429 to 6,107 s each on 16 vCPUs (AMD EPYC).", "r²SCAN+rVV10 force constants in VASP, 4 runs (100 to 103 atoms): 464 to 1,541 s each on 16 vCPUs (AMD EPYC).", "r²SCAN+rVV10 elastic constants in VASP, with no result: 831 s on 16 vCPUs (Intel Xeon).", "HSE06 levels in VASP, 4 runs (100 to 103 atoms): 260 to 368 s each on 16 vCPUs (AMD EPYC).", "r²SCAN optical spectrum in VASP, 4 runs (100 to 103 atoms): 919 to 1,815 s each on 16 vCPUs (AMD EPYC, Intel Xeon).", "r²SCAN+rVV10 elastic constants in VASP, 5 runs (100 to 103 atoms): 846 to 2,120 s each on 16 vCPUs (AMD EPYC, Intel Xeon)."]}